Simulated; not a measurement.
{"formula": "ZrNbO4", "space_group": "C2/m", "property": "relaxed structure and formation energy", "method": {"name": "r²SCAN", "program": "dft", "known_error": "On oxides and halides in our tests, it missed measured formation enthalpies by 0.07 eV per atom and volumes by 1% on average. Its competing phases and elements may have used any of our builds. Put on one zero, their energies agreed within 0.13 meV per atom in nine of ten, but about one magnetic run in fifty ended in another state."}, "notes": ["The hull is built from a list of measured and predicted phases of these elements, in the same method. Most of those were relaxed by a learned potential and then loosely by DFT, which in a few left the potential's cell as it was.", "In our tests the cohesive energies of 22 transition metals missed by 0.4 eV per atom on average, and a compound carries its elements' errors in proportion.", "A label such as O1 counts that element's sites, in the structure's order.", "The formation energy is relative to ω-Zr (lower in r²SCAN than its usual form), bcc Nb and O₂ molecules."], "caution": "Some of these results are doubtful; see the notes after them.", "values": {"formation_energy_eV_per_atom": -3.157, "energy_above_hull_meV_per_atom": 110, "cohesive_energy_eV_per_atom": 7.07, "band_gap_eV": 0.3, "gap_is_direct": false, "least_direct_gap_eV": 0.53, "density_g_per_cm3": 4.9, "volume_Å3_per_atom": 14.01, "magnetic_order": "none", "dimensions_of_bonding": 3, "is_polar": false, "nearest_neighbours_Å": {"Zr–O": 1.9, "Nb–O": 1.99}, "neighbours": {"Zr": "6 O at 1.90 to 2.46 Å [ZrO₆ octahedron, uneven bonds, angles 74 to 105°]", "Nb": "6 O at 1.99 to 2.26 Å and 1 Nb at 2.71 Å [NbO₆ octahedron, uneven bonds, angles 77 to 103°]", "O1": "2 Nb at 2.00 and 2.15 Å and 1 Zr at 2.04 Å", "O2": "1 Zr at 1.90 Å and 1 Nb at 1.99 Å (Zr–O–Nb 178°)", "O3": "3 Zr (2 at 2.07 and 1 at 2.46 Å) and 1 Nb at 2.26 Å", "O4": "2 Nb at 2.00 Å (153° apart) and 1 Zr at 2.31 Å"}, "shortest_distances_of_other_pairs_Å": {"Zr–Nb": 3.38, "Zr–Zr": 3.6}, "lowest_mixture_of_other_formulas": [{"formula": "NbO2", "space_group": "I4_1/a", "share_of_atoms": 0.5, "formation_energy_eV_per_atom": -2.793, "structure_is_from": "the Materials Project"}, {"formula": "ZrO2", "space_group": "P2_1/c", "share_of_atoms": 0.5, "formation_energy_eV_per_atom": -3.742, "structure_is_from": "the Materials Project"}], "energy_above_that_mixture_meV_per_atom": 110}, "structure": {"cell": {"a": 13.451, "b": 3.884, "c": 6.87, "beta": 110.43}, "sites": [["Zr", "4i", 0.1924, 0, 0.2674], ["Nb", "4i", 0.0924, 0, 0.6643], ["O", "4i", 0.0561, 0, 0.334], ["O", "4i", 0.1416, 0, 0.9729], ["O", "4i", 0.2578, 0, 0.6501], ["O", "4i", 0.3732, 0, 0.3351]], "relaxed_in": "r²SCAN", "before_relaxation": {"source": "a calculated one from the Open Quantum Materials Database", "space_group": "C2/m", "cell": {"a": 13.428, "b": 3.916, "c": 6.849, "beta": 109.72}, "sites": [["Zr", "4i", 0.1929, 0, 0.2695], ["Nb", "4i", 0.0937, 0, 0.6646], ["O", "4i", 0.0539, 0, 0.3271], ["O", "4i", 0.1445, 0, 0.972], ["O", "4i", 0.2589, 0, 0.6489], ["O", "4i", 0.3746, 0, 0.3418]]}}, "notes_on_the_results": {"notes": ["A learned potential took the relaxation's first steps, and DFT finished it. Its relaxation looked for no distortion of lower symmetry, except any that an order of spins or orbitals brings. A separate calculation of its harmonic phonons, in the same method, gave an imaginary mode. That may mean that the crystal would distort at 0 K. These values are for the structure as given.", "With a gap as narrow as this crystal's, r²SCAN can put the wrong valley lowest, as it does in Ge.", "Through its 6 O, Zr shares edges with 2 Zr and 3 Nb, and corners with 2 Zr (Zr–O–Zr 140°) and 2 Nb. Through its 6 O, Nb shares edges with 3 Zr and 1 Nb, and corners with 2 Zr and 2 Nb (Nb–O–Nb 153°).", "Another structure of this formula, one from the Materials Project in space group C2/c, lies 30 meV per atom below the crystal. That structure has a formation energy of −3.187 eV per atom and 11.3 Å³ per atom, and is listed with 12 atoms in its primitive cell. On its own mesh of k-points, that structure's gap is 0.3 eV in r²SCAN (a full calculation may find another magnetic order, and a gap that differs by about 1 eV).", "No lower state came from starting with parallel or opposed spins.", "The band gap is indirect, from a point near k = (1, 0.31, −0.5) to Γ. The least direct gap lies at the zone-boundary point k = (1, 0, −0.5). Here k is in the reciprocal axes of the conventional cell.", "In r²SCAN, a gap as narrow as this crystal's is often half the real one, or less."]}, "run_times": {"relaxation_and_ground_state": ["The learned potential PET-MAD, first guess at the structure, which DFT may not use (12 atoms): 16 s on 4 vCPUs (AMD EPYC).", "r²SCAN single point, 9 runs (12 atoms): from 7 s (80 k-points, light settings) to 20 s (80 k-points, spin-polarised, light settings) on 4 vCPUs (AMD EPYC), summing to 2.1 min.", "r²SCAN single point, 7 runs (24 atoms, 40 k-points, spin-polarised, light settings): 7 to 14 s each on 16 vCPUs (AMD EPYC), summing to 64 s.", "r²SCAN relaxation (12 atoms, 120 k-points, 7 steps): 11 s on 16 vCPUs (AMD EPYC).", "r²SCAN single point with band energies (12 atoms, 144 k-points, bands at 215 k-points): 8 s on 16 vCPUs (AMD EPYC).", "r²SCAN single point with band energies (12 atoms, 144 k-points, bands at 20 k-points): 11 s on 4 vCPUs (AMD EPYC).", "Together these used 33 vCPU-minutes."]}}